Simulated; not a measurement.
{"material": "amorphous SiO₂/largely crystalline HfO₂ with an oxide layer of 50% Ge and 50% Lu", "family": "dipole layers between amorphous silica and largely crystalline hafnia", "design": {"dopant": "Ge", "codopant": "Lu", "share": 50}, "added_cations_1e14_per_cm2": {"Ge": 3.63, "Lu": 3.63}, "method": "Learned potentials made this structure. NEP89 quenched the two films, and PET-MAD relaxed them, and then, with every mass set to 25 u, melted the middle of the stack at 5000 K, held it at 3200 K for 4.5 ps, cooled it to 1400 K in 9 ps and then to 100 K, and relaxed it. r²SCAN at 500 eV (PAW, Γ point, dipole correction) then relaxed it for up to 12 steps, towards 0.12 eV/Å. Atoms tagged 0 stayed where the potentials put them, and those tagged 2 moved as one body. The undoped stacks' and crystalline oxides' values were calculated beforehand in the DFT code, with the same PAW files. A threshold shift is the vacuum step of a blank, which is the same stack with a layer of HfO₂, less this stack's.", "check_against_measurements": "This method missed its check: for six elements, differences between mean shifts were 0.32 V off, where 0.25 was allowed and predicting no change gives 0.44. That supports a large change's direction, and not its size. The other quantities are unchecked. No measured shift was compared for Ge. No measured shift was compared for Lu.", "limits": "There is no silicon channel, gate metal or fixed charge, and the layer was put at the interface by hand. The potentials have no explicit long-range electrostatics. PET-MAD's energies favour large dipoles more than r²SCAN's do, so it probably exaggerates differences between layers. The slab's free faces can set its gap. The melt's height is fixed by an assumed volume for each oxide, which the added thickness mostly repeats.", "note": "This is one small glass. Its step scatters from glass to glass by 0.6 to 1.2 V, depending on the layer, so only the mean of many is a prediction. A state's shares are as the DFT code divides it among the atoms, and another division would give other shares.", "zero_of_the_shifts": "The blank only adds HfO₂ to HfO₂, which should shift nothing, yet its vacuum step lies 0.26 ± 0.05 V from that of the stack with no layer, for an unknown cause. So the zero of these shifts is unsure by about that much, and those from the blank were mostly more negative than the measured ones. This layer's mean shift is negative from the blank and positive from the stack with no layer, so the calculation doesn't show which way it moves a threshold.", "threshold_shift_of_all_cells_V": {"mean": -0.124, "standard_error": 0.075, "cells": 124, "mean_from_the_stack_with_no_layer": 0.142}, "r2SCAN": {"vacuum_step_hafnia_less_silica_eV": -0.956, "slab_gap_eV": 4.236, "highest_filled_state_shares": {"O": 0.94, "Si": 0.01, "Hf": 0.0, "Lu": 0.03, "Ge": 0.01}, "lowest_empty_state_shares": {"O": 0.57, "Si": 0.09, "Hf": 0.21, "Lu": 0.04, "Ge": 0.1}, "threshold_shift_V": -0.704, "largest_force_left_eV_per_angstrom": 0.067, "dopants": {"Ge": {"effective_coordination_number": 4.12, "oxygen_bond_angstrom": 1.793, "share_of_its_oxygens_on_Si": 0.14, "share_of_its_oxygens_on_Hf": 0.5}, "Lu": {"effective_coordination_number": 4.72, "oxygen_bond_angstrom": 2.171, "share_of_its_oxygens_on_Si": 0.56, "share_of_its_oxygens_on_Hf": 0.31}}, "Si_O_Si_bridges": 41, "oxygens_on_one_Si": 13, "O_O_bonds": 0}, "structure_from_the_learned_potentials": {"cell_angstrom": [10.5, 10.5, 29.0], "elements": "O O O O O O Si O O O O Si O Si O O O O O O Si Si O O O Si O O Si Si O O Si O O O Si Si O O O Si O Si O Si O O O O O Si Si Si O O Si Si O Si O Si O Si O O O Si O O O Si O Hf Hf O O Hf O Hf Hf O O Hf O O Hf O O O O O Hf Hf Hf O O O O O O Hf O Hf O O O Hf O Hf O Hf Hf Hf O O Hf O O O O O O Hf O O O O O O O O Hf O O O Hf Hf O O Hf Hf O O Lu O O O O O O Ge Ge O O Ge O O Lu Lu O Lu O O O Ge", "tags": "0111001010010010101010111001010000101100101101000110011100100100110111011222112211222222211111112221222212221112211111212111122211211221212221111111111111111111111111", "positions_angstrom": [[5.513, 0.102, 5.5], [9.654, 0.641, 9.757], [10.382, 6.448, 12.083], [6.072, 7.082, 10.446], [1.048, 9.253, 6.264], [4.401, 6.578, 8.388], [4.264, 3.947, 9.502], [0.268, 1.223, 5.459], [5.774, 1.388, 12.292], [9.171, 1.807, 7.445], [7.974, 6.078, 5.331], [3.652, 7.325, 16.242], [6.774, 4.021, 6.309], [9.333, 6.546, 8.072], [8.18, 0.263, 11.883], [2.059, 8.61, 8.577], [9.904, 8.896, 11.006], [5.366, 3.629, 8.391], [9.321, 6.678, 9.682], [2.837, 3.448, 8.95], [5.09, 7.723, 9.34], [8.251, 4.642, 6.109], [4.523, 4.45, 10.942], [8.058, 7.403, 12.021], [0.556, 1.232, 15.391], [6.03, 10.327, 8.514], [4.247, 4.987, 6.346], [6.403, 0.292, 9.975], [10.263, 1.562, 8.598], [2.441, 8.68, 10.145], [8.074, 7.434, 7.518], [4.642, 2.486, 6.092], [9.298, 1.867, 5.825], [9.106, 3.44, 5.387], [0.231, 0.624, 12.218], [2.879, 0.58, 5.999], [6.588, 0.229, 11.6], [1.405, 6.068, 11.702], [4.71, 0.629, 7.973], [7.489, 8.835, 5.404], [9.096, 3.331, 16.201], [4.408, 0.924, 6.383], [1.879, 7.342, 10.816], [1.833, 0.774, 11.949], [7.22, 0.104, 7.46], [10.322, 6.346, 16.695], [5.75, 8.758, 8.277], [9.016, 5.047, 7.499], [2.831, 7.26, 6.443], [2.703, 0.748, 13.297], [2.123, 10.065, 10.883], [1.318, 0.357, 6.379], [1.547, 7.996, 7.17], [1.596, 3.32, 10.09], [8.891, 6.934, 16.286], [1.405, 4.764, 10.732], [7.268, 7.373, 6.084], [4.265, 6.544, 6.766], [6.097, 9.243, 12.045], [5.257, 3.793, 6.778], [1.049, 0.831, 7.916], [6.474, 7.688, 11.93], [5.643, 7.14, 6.124], [7.098, 10.354, 5.849], [5.224, 7.579, 16.143], [4.045, 8.564, 10.208], [0.276, 7.023, 7.452], [9.612, 10.483, 11.236], [5.833, 6.904, 13.178], [0.276, 2.944, 9.262], [8.124, 0.929, 5.187], [9.419, 7.359, 11.165], [2.246, 9.882, 20.091], [0.388, 1.851, 23.382], [0.389, 7.106, 23.381], [5.641, 3.004, 23.804], [4.129, 2.226, 18.014], [5.686, 3.452, 18.642], [9.142, 8.256, 23.805], [9.139, 9.691, 22.277], [0.524, 0.976, 19.63], [6.51, 1.973, 15.318], [2.133, 8.253, 23.807], [7.388, 7.107, 23.386], [7.388, 0.602, 21.796], [3.888, 0.602, 21.794], [2.138, 4.44, 22.284], [5.639, 8.255, 23.813], [9.139, 5.813, 23.754], [5.715, 4.73, 20.215], [2.576, 0.202, 17.783], [0.456, 2.559, 18.309], [1.963, 8.812, 18.279], [9.047, 8.795, 18.455], [9.081, 3.448, 18.361], [9.123, 4.692, 20.12], [7.392, 3.328, 21.989], [3.888, 5.853, 21.799], [0.392, 5.844, 21.801], [3.441, 6.018, 15.272], [0.39, 3.319, 21.992], [3.888, 7.104, 23.385], [5.636, 0.564, 23.751], [2.137, 9.689, 22.276], [0.19, 9.989, 18.241], [0.388, 8.568, 21.982], [2.141, 5.811, 23.755], [5.64, 4.444, 22.28], [0.325, 7.53, 17.827], [7.442, 0.895, 19.684], [2.119, 3.716, 16.438], [5.638, 9.692, 22.281], [9.142, 4.442, 22.283], [7.348, 6.087, 19.689], [7.596, 10.227, 17.961], [2.322, 1.958, 19.914], [3.881, 0.735, 19.46], [5.63, 1.913, 19.98], [2.136, 3.001, 23.812], [7.212, 7.734, 18.311], [3.889, 3.327, 21.995], [9.172, 1.942, 19.858], [1.993, 4.719, 19.95], [3.654, 6.118, 19.661], [0.849, 3.831, 14.068], [9.137, 0.561, 23.749], [3.889, 8.575, 21.996], [0.388, 0.594, 21.797], [2.546, 8.572, 16.079], [9.13, 7.242, 19.817], [7.387, 5.854, 21.801], [7.122, 9.266, 15.231], [6.25, 0.08, 16.235], [9.139, 3.003, 23.809], [5.637, 5.813, 23.754], [5.783, 9.874, 20.148], [7.389, 1.858, 23.378], [0.311, 6.11, 19.704], [7.388, 8.575, 21.994], [2.137, 0.559, 23.748], [3.887, 1.854, 23.38], [2.411, 3.353, 18.302], [7.336, 2.317, 18.135], [1.955, 7.304, 19.877], [4.397, 5.306, 13.068], [3.351, 7.215, 17.885], [3.624, 3.72, 14.148], [8.843, 2.662, 13.827], [2.069, 2.186, 11.134], [4.025, 4.711, 18.301], [0.879, 6.016, 15.572], [5.809, 8.657, 18.834], [10.307, 2.665, 14.852], [8.973, 9.878, 20.146], [10.312, 5.17, 17.89], [7.669, 3.288, 15.0], [5.382, 7.227, 19.798], [4.94, 9.772, 17.827], [4.566, 1.843, 13.892], [7.003, 7.085, 15.203], [2.402, 5.869, 12.923], [2.354, 0.163, 15.61], [7.314, 4.813, 18.181], [4.45, 0.394, 15.389], [6.836, 4.78, 14.762], [2.12, 4.726, 14.996]]}, "structure_after_r2SCAN": {"cell_angstrom": [10.5, 10.5, 29.0], "elements": "O O O O O O Si O O O O Si O Si O O O O O O Si Si O O O Si O O Si Si O O Si O O O Si Si O O O Si O Si O Si O O O O O Si Si Si O O Si Si O Si O Si O Si O O O Si O O O Si O Hf Hf O O Hf O Hf Hf O O Hf O O Hf O O O O O Hf Hf Hf O O O O O O Hf O Hf O O O Hf O Hf O Hf Hf Hf O O Hf O O O O O O Hf O O O O O O O O Hf O O O Hf Hf O O Hf Hf O O Lu O O O O O O Ge Ge O O Ge O O Lu Lu O Lu O O O Ge", "tags": "0111001010010010101010111001010000101100101101000110011100100100110111011222112211222222211111112221222212221112211111212111122211211221212221111111111111111111111111", "positions_angstrom": [[5.513, 0.102, 5.5], [9.6, 0.598, 9.695], [10.433, 6.433, 12.078], [6.094, 7.02, 10.37], [1.048, 9.253, 6.264], [4.401, 6.578, 8.388], [4.276, 3.867, 9.522], [0.268, 1.223, 5.459], [5.735, 1.252, 12.277], [9.171, 1.807, 7.445], [7.974, 6.078, 5.331], [3.455, 6.813, 16.037], [6.774, 4.021, 6.309], [9.333, 6.546, 8.072], [8.148, 0.098, 11.856], [2.059, 8.61, 8.577], [9.916, 8.845, 10.958], [5.366, 3.629, 8.391], [9.333, 6.63, 9.678], [2.837, 3.448, 8.95], [5.095, 7.718, 9.324], [8.251, 4.642, 6.109], [4.554, 4.31, 10.972], [8.068, 7.323, 11.993], [0.25, 0.69, 15.086], [6.03, 10.327, 8.514], [4.247, 4.987, 6.346], [6.395, 0.262, 9.976], [10.263, 1.562, 8.598], [2.459, 8.665, 10.13], [8.074, 7.434, 7.518], [4.642, 2.486, 6.092], [9.298, 1.867, 5.825], [9.106, 3.44, 5.387], [0.155, 0.636, 12.116], [2.879, 0.58, 5.999], [6.561, 0.099, 11.587], [1.45, 6.033, 11.667], [4.71, 0.629, 7.973], [7.489, 8.835, 5.404], [8.872, 2.843, 15.906], [4.408, 0.924, 6.383], [1.928, 7.336, 10.832], [1.754, 0.739, 11.857], [7.22, 0.104, 7.46], [10.152, 5.747, 16.447], [5.75, 8.758, 8.277], [9.016, 5.047, 7.499], [2.831, 7.26, 6.443], [2.572, 0.513, 13.212], [2.066, 10.071, 10.772], [1.318, 0.357, 6.379], [1.547, 7.996, 7.17], [1.592, 3.314, 10.077], [8.758, 6.468, 16.092], [1.376, 4.78, 10.638], [7.268, 7.373, 6.084], [4.265, 6.544, 6.766], [6.061, 9.11, 12.01], [5.257, 3.793, 6.778], [1.049, 0.831, 7.916], [6.477, 7.563, 11.872], [5.643, 7.14, 6.124], [7.098, 10.354, 5.849], [5.007, 7.116, 15.858], [4.064, 8.571, 10.2], [0.276, 7.023, 7.452], [9.565, 10.419, 11.159], [5.818, 6.696, 13.049], [0.259, 2.928, 9.277], [8.124, 0.929, 5.187], [9.443, 7.31, 11.157], [2.043, 9.235, 19.809], [0.151, 1.152, 23.082], [0.152, 6.406, 23.08], [5.404, 2.305, 23.503], [3.924, 1.586, 17.72], [5.467, 2.798, 18.34], [8.905, 7.556, 23.504], [8.902, 8.991, 21.976], [0.338, 0.343, 19.323], [6.29, 1.605, 15.194], [1.896, 7.554, 23.506], [7.151, 6.408, 23.085], [7.151, -0.098, 21.495], [3.65, -0.098, 21.493], [1.901, 3.74, 21.983], [5.402, 7.556, 23.512], [8.902, 5.114, 23.453], [5.493, 4.058, 19.914], [2.254, -0.335, 17.545], [0.241, 1.931, 18.025], [1.739, 8.21, 18.022], [8.808, 8.117, 18.142], [8.864, 2.791, 18.071], [8.891, 4.01, 19.817], [7.155, 2.628, 21.688], [3.651, 5.153, 21.498], [0.154, 5.145, 21.5], [3.263, 5.43, 15.213], [0.153, 2.619, 21.691], [3.651, 6.404, 23.084], [5.398, -0.136, 23.45], [1.9, 8.989, 21.975], [-0.06, 9.326, 17.987], [0.151, 7.869, 21.682], [1.904, 5.112, 23.454], [5.403, 3.745, 21.979], [0.181, 6.874, 17.594], [7.236, 0.22, 19.417], [1.903, 3.048, 16.14], [5.401, 8.993, 21.981], [8.905, 3.743, 21.982], [7.103, 5.427, 19.386], [7.364, 9.564, 17.71], [2.122, 1.334, 19.645], [3.678, 0.102, 19.197], [5.414, 1.262, 19.69], [1.899, 2.301, 23.511], [6.939, 7.075, 17.967], [3.652, 2.627, 21.694], [8.964, 1.256, 19.554], [1.757, 4.066, 19.648], [3.427, 5.477, 19.39], [0.682, 3.301, 13.767], [8.9, -0.138, 23.448], [3.652, 7.876, 21.695], [0.151, -0.105, 21.497], [2.336, 8.031, 15.852], [8.882, 6.558, 19.479], [7.15, 5.154, 21.5], [6.955, 8.894, 15.039], [6.053, -0.33, 16.073], [8.902, 2.304, 23.508], [5.4, 5.114, 23.453], [5.554, 9.196, 19.872], [7.152, 1.158, 23.078], [0.095, 5.456, 19.425], [7.15, 7.876, 21.694], [1.9, -0.141, 23.447], [3.65, 1.154, 23.079], [2.2, 2.704, 18.018], [7.115, 1.631, 17.834], [1.732, 6.649, 19.62], [4.435, 4.998, 13.132], [3.219, 6.698, 17.678], [3.411, 3.325, 13.897], [8.592, 2.297, 13.52], [2.069, 2.17, 11.115], [3.792, 4.084, 18.019], [0.679, 5.423, 15.299], [5.552, 8.013, 18.528], [10.083, 2.158, 14.517], [8.696, 9.164, 19.86], [10.088, 4.54, 17.597], [7.442, 2.885, 14.729], [5.169, 6.574, 19.525], [4.697, 9.222, 17.59], [4.423, 1.5, 13.831], [6.866, 6.762, 15.043], [2.451, 5.687, 12.835], [2.129, -0.326, 15.376], [7.086, 4.159, 17.874], [4.251, -0.077, 15.223], [6.542, 4.354, 14.442], [1.946, 4.152, 14.765]]}, "run_times": ["melt and quench of 2 cells with the learned potential PET-MAD, 64 runs (166 atoms): 2,081 to 5,269 s each on 4 vCPUs (AMD EPYC, Intel Xeon).", "r²SCAN relaxation, 128 runs (166 atoms): 111 to 739 s each on 16 vCPUs (AMD EPYC, Intel Xeon).", "HSE06 single point, 4 runs (166 atoms): 415 to 2,049 s each on 16 vCPUs (AMD EPYC, Intel Xeon)."]}